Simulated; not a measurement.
{"formula": "La12SnGe5", "space_group": "Immm", "property": "electric field gradients and quadrupole couplings", "method": {"name": "r²SCAN", "program": "dft", "known_error": "In our tests on 74 crystals, none a known magnet or with a U, 83 quadrupole couplings lay typically 10% from the measured ones, but small ones can be far off, and in four salts with nearly degenerate d orbitals Fe's Mössbauer splittings were mostly 1.6 to 3 times too large."}, "notes": ["The gradients are for atoms at rest. Vzz is the tensor's principal value of largest size. A coupling is the size of eQVzz/h, for the isotope's tabulated quadrupole moment Q (Stone, IAEA, INDC(NDS)-0833, 2021). A site's number counts its element's sites in the structure's order.", "Spin–orbit coupling is left out, which can move the gradients at and beside Sn. In our tests it moved some heavy elements' by next to nothing, and Bi's in Bi₂Se₃ by over half.", "The gradients are those of the magnetic state, whose order, uneven filling of the orbitals or slight distortion can give a site a gradient or an asymmetry that the structure's symmetry forbids. Where it makes a site's atoms differ, the largest is given. An NQR line leaves out the hyperfine field of that order, which would split it.", "The remaining notes are on the crystal's structure and ground state.", "r²SCAN can give a metal moments that are too large, or that the real one lacks, and can choose the wrong order."], "caution": "Some of these results are doubtful; see the notes after them.", "values": {"sites": {"La1": {"Vzz_1e21_V_per_m2": 13.6, "asymmetry": 0.37, "Vzz_axis": "along a", "isotope": "139La", "quadrupole_coupling_size_MHz": 67.6, "highest_NQR_line_MHz": 14.3}, "La2": {"Vzz_1e21_V_per_m2": -10.1, "asymmetry": 0.86, "Vzz_axis": "towards a neighbouring Ge", "isotope": "139La", "quadrupole_coupling_size_MHz": 50.3, "highest_NQR_line_MHz": 9.92}, "La3": {"Vzz_1e21_V_per_m2": -11.3, "asymmetry": 0.34, "Vzz_axis": "towards a neighbouring Ge", "isotope": "139La", "quadrupole_coupling_size_MHz": 56.3, "highest_NQR_line_MHz": 11.9}, "Sn": {"Vzz_1e21_V_per_m2": 9.61, "asymmetry": 0.38}, "Ge1": {"Vzz_1e21_V_per_m2": -4.47, "asymmetry": 0.63, "isotope": "73Ge", "quadrupole_coupling_size_MHz": 21.2, "highest_NQR_line_MHz": 3.41}, "Ge2": {"Vzz_1e21_V_per_m2": 9.22, "asymmetry": 0.05, "isotope": "73Ge", "quadrupole_coupling_size_MHz": 43.7, "highest_NQR_line_MHz": 7.28}, "Ge3": {"Vzz_1e21_V_per_m2": -7.39, "asymmetry": 0.96, "isotope": "73Ge", "quadrupole_coupling_size_MHz": 35.0, "highest_NQR_line_MHz": 5.37}}}, "structure": {"cell": {"a": 9.87, "b": 10.283, "c": 11.072}, "sites": [["La", "8l", 0, 0.1957, 0.2669], ["La", "8m", 0.2901, 0, 0.1793], ["La", "8n", 0.2327, 0.3159, 0], ["Sn", "2a", 0, 0, 0], ["Ge", "2c", 0.5, 0.5, 0], ["Ge", "4h", 0, 0.3746, 0.5], ["Ge", "4j", 0.5, 0, 0.3853]], "relaxed_in": "r²SCAN", "starting_structure": "a calculated one from the Alexandria database"}, "ground_state": {"method": "r²SCAN", "program": "dft", "energy_above_hull_meV_per_atom": 75, "magnetic_order": "antiferromagnetic", "kind_of_order_is_decided_in_this_method": false}, "notes_on_the_results": {"notes": ["At Sn, Ge1, Ge2 and Ge3, a coarser mesh of k-points may change the gradient by up to a quarter, or by 0.04 × 10²¹ V/m² where it is small.", "Where the asymmetry is near 1, Vzz's sign and axis say little.", "The remaining notes are on the crystal's structure and ground state.", "The magnetic order is undecided, since the lowest states are too close to rank with confidence.", "In its magnetic order, a distortion shifts atoms by up to 0.01 Å, which is averaged out in the structure that is given."]}, "run_times": {"this_property": ["r²SCAN single point with electric field gradients, 2 runs (36 atoms, spin-polarised): 1.9 min (48 k-points) and 3.7 min (96 k-points) on 16 vCPUs (AMD EPYC)."]}}